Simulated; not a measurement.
{"formula": "CaIn2Ga2", "space_group": "I4/mmm", "property": "optical response and colour of a metal", "method": {"name": "r²SCAN", "program": "dft", "known_error": "In our tests on 21 metals, its reflectance near 633 nm missed the measured one by 4 percentage points in the median, but by 19 to 28 in copper, TiN and AuAl₂, and in an earlier test by 38 in VN."}, "notes": ["The spectrum is that of independent particles, without local fields or spin–orbit coupling. The free electrons' damping isn't calculated, but taken as 0.1 eV. The transitions between bands are smeared by 0.1 eV, and their lifetimes, which would smooth peaks and dips, are left out.", "A reflectance is a flat surface's at normal incidence, and the colour is that of its mirror reflection in daylight. They and ε are means over polarisations. The film is free-standing and has that mean ε, and the sunlight is AM1.5G. The sphere is far smaller than the wavelength, and a value for a range is a mean over photon energy.", "The lowest plasmon is taken as the first energy at which ε₁ rises through zero with an ε₂ under 2, or under 5 if that zero is sharp. The strongest peak of energy loss can lie far higher. Over 8 eV ε₁ often grazes zero, so the plasmon can be many eV wide, and another zero could have counted. Its energy hasn't been tested against measurement."], "structure": {"cell": {"a": 4.595, "c": 11.231}, "sites": [["Ca", "2a", 0, 0, 0], ["In", "4d", 0, 0.5, 0.25], ["Ga", "4e", 0, 0, 0.392]], "relaxed_in": "r²SCAN", "starting_structure": "a calculated one from the Alexandria database"}, "values": {"unscreened_plasma_energy_of_free_electrons_eV": 4.86, "least_unscreened_plasma_energy_over_polarisations_eV": 3.31, "polarisation_of_plasmon_and_onset": "across c", "lowest_plasmon_eV": 12.02, "interband_onset_eV": null, "reflectance_percent": {"450 nm": 63, "550 nm": 66, "633 nm": 63, "650 nm": 63}, "permittivity_at_633_nm": {"ε1": -1.7, "ε2": 36}, "interband_ε2": {"0.5 eV": 45, "0.75 eV": 21, "1 eV": 20, "1.25 eV": 27, "1.5 eV": 35, "2 eV": 35, "3 eV": 22, "5 eV": 4.2}, "plasmonic_quality_−ε1/ε2_at_633_nm": 0.05, "colour_CIELAB": {"L*": 85, "a*": -2, "b*": 1, "C*": 3}, "sunlight_absorbed_by_an_opaque_piece_percent": 36, "daylight_through_a_10_nm_film_percent": 12, "width_of_hyperbolic_range_eV": 0.17, "absorption_of_a_small_sphere_in_water_um2_per_um3": {"400 to 700 nm": 9.6, "700 to 1350 nm": 4.1}, "mean_interband_ε2_from_800_to_2500_nm": 26}, "ground_state": {"method": "r²SCAN", "program": "dft", "energy_above_hull_meV_per_atom": 40, "magnetic_order": "none"}, "notes_on_the_results": {"notes": ["The free electrons' plasma energy is 4.86 eV (5.5 across c and 3.3 along c). The plasmon is given for light polarised across c, where the crystal conducts best. That polarisation's ε₁ first rises through zero at 1.29 eV, but with an ε₂ of 23 that is too damped to count as a plasmon. The lowest zero that is sharp, or has little loss, is the plasmon at 12.02 eV.", "Up to 8 eV, the mean ε₂ of the transitions between bands has a local peak of 37 at 1.8 eV. For light polarised across c, the ε₂ of the transitions between bands is already over 1 at 0.3 eV, the lowest energy that is looked at, so no onset is given. A clear window, in which it stays under 1 just above the plasmon, is looked for only where the plasmon lies under 5 eV.", "The absorption of a small sphere of it in water has no strong, clear peak between 0.5 and 5 eV, but rises to 91 μm² per μm³ by 5 eV. The sphere's plasmon needs ε₁ near −3.5 and a small ε₂.", "From 0.72 eV to 0.89 eV the crystal is hyperbolic: ε₁ is negative for one polarisation and positive for another, and in both larger in size than ε₂. The loss matters least at 0.79 eV, where ε is −41 + 29i across c and 21 + 15i along c. Its lower end is set by the positive ε₁, and just beyond it ε is 15 + 15i along c. Its upper end is set by the negative ε₁, and just beyond it ε is −25 + 25i across c."]}, "run_times": {"this_property": ["r²SCAN single point with independent-particle optics (5 atoms, 512 k-points, 71 bands, k·p interpolation between the k-points): 79 s on 4 vCPUs (Intel Xeon)."]}}